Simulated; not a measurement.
{"formula": "Mg30CdZnO32", "space_group": "P4/mmm", "property": "vacancy", "of": {"defect": "Mg vacancy", "site": ["Mg", "8t", 0.2473, 0.5, 0.2526], "charge": 0}, "method": {"name": "r²SCAN supercell, relaxed in a fixed cell", "program": "dft", "known_error": "In 25 pure metals the vacancy's energy was 0.3 eV from the measured one on average and up to 1.1 eV off, and five vacancies other than O's in compounds with a gap were 0.2 to 1.1 eV too low; no alloy or metallic compound was checked, and of magnetic compounds only two oxides, whose O vacancies were 0.3 and 0.9 eV too high."}, "notes": ["It is in a supercell of 128 atoms that repeats every 12.0 Å.", "In the compound the chemical potential of Mg is at most its element's, and wherever it is lower, the vacancy costs less by as much.", "Only the neutral defect was calculated, though in a crystal with a gap a charged one may cost less.", "An element's sites are numbered in the order in which the structure lists them.", "The remaining notes are on the crystal's structure and ground state.", "The gap in r²SCAN is typically 20 to 30% too narrow, by our tests."], "caution": "Some of these results are doubtful; see the notes after them.", "values": {"formation_energy_with_its_atom_put_in_its_element_eV": 7.36, "the_same_with_no_atom_moved_eV": 9.43, "element_as": "hcp Mg (space group P6_3/mmc)", "change_of_net_moment_muB": null}, "structure": {"cell": {"a": 8.461, "c": 8.45}, "sites": [["Mg", "1a", 0, 0, 0], ["Mg", "1b", 0, 0, 0.5], ["Mg", "2e", 0, 0.5, 0.5], ["Mg", "2f", 0, 0.5, 0], ["Mg", "4j", 0.2477, 0.2477, 0], ["Mg", "4k", 0.2499, 0.2499, 0.5], ["Mg", "8s", 0.2498, 0, 0.2503], ["Mg", "8t", 0.2473, 0.5, 0.2526], ["Cd", "1c", 0.5, 0.5, 0], ["Zn", "1d", 0.5, 0.5, 0.5], ["O", "2g", 0, 0, 0.2503], ["O", "2h", 0.5, 0.5, 0.2629], ["O", "4i", 0, 0.5, 0.2514], ["O", "4l", 0.2481, 0, 0], ["O", "4m", 0.2491, 0, 0.5], ["O", "4n", 0.2368, 0.5, 0], ["O", "4o", 0.2441, 0.5, 0.5], ["O", "8r", 0.2505, 0.2505, 0.2498]], "relaxed_in": "r²SCAN", "starting_structure": "a calculated one from the Materials Project"}, "ground_state": {"method": "r²SCAN", "program": "dft", "energy_above_hull_meV_per_atom": 17, "magnetic_order": "none"}, "notes_on_the_results": {"notes": ["Of the sites that DFT relaxed, the cheapest is Mg8.", "Relaxing moves the nearest atoms: 6 O by 0.14 Å outwards on average.", "It has no moment. A state with 2.0 μB lies 0.07 eV lower in this cell. It was set aside, since it lies higher once each has its estimated correction for band filling. That estimate is rough for such a vacancy, so its moment is unsure. The crystal's gap in r²SCAN is 4.31 eV, and the vacancy leaves 2.0 holes in the valence band or near it. Electrons or holes crowd the band of so small a cell, and an estimate of that, 1.01 eV, has been taken off the energy. Even so, the vacancy's energy can lie 0.5 eV from a lone one's.", "Many real oxides, nitrides and halides trap a hole on one or two anions beside a cation's vacancy, and a functional without exact exchange tends to spread it. So such a vacancy's empty levels may lie much deeper in the gap, and nothing here shows that it is a shallow acceptor.", "A learned potential (PET-OMat) gave DFT its first guesses, and found no other low minimum by pushing the atoms around this vacancy. 12 further starting structures for DFT, on three of the sites, had a new bond between two of the vacancy's anions. Those gave no clearly lower form. Also relaxed: Mg6, 0.09 eV higher (its largest move is O's 0.15 Å); Mg5, 0.14 eV higher (its largest move is O's 0.17 Å); Mg3, 0.15 eV higher, but 0.10 eV lower without our estimates for crowded bands (its largest move is O's 0.20 Å); Mg7, 0.18 eV higher; Mg2, 0.40 eV higher; Mg1, 0.40 eV higher; Mg4, 0.44 eV higher."]}, "run_times": {"this_property": ["The learned potential PET-OMat, relaxations of a supercell with a vacancy (127 atoms, 8 defect positions): 1.8 min on 16 vCPUs (AMD EPYC).", "r²SCAN relaxation in a fixed cell, 41 runs (2×2×2 k-mesh): from 17 s (127 atoms, 5 steps) to 5.0 min (127 atoms, 9 steps) on 16 vCPUs, summing to 67 min.", "r²SCAN single point, 53 runs: from 12 s (64 atoms, 32 k-points) to 4.1 min (127 atoms, 2×2×2 k-mesh, spin-polarised) on 16 vCPUs, summing to 67 min.", "r²SCAN single point (64 atoms, 16 k-points): 34 s on 4 vCPUs (Intel Xeon).", "Together these used 36 vCPU-hours.", "Its runs, timed or not, include those on the perfect crystal, but not any shared ones behind its element's energy."]}}